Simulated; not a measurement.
{"series": "Ions by the loss of F from CFClₙBr, in the gas", "what_changes": "the number of Cl ligands, n", "about": "These values are gathered from the members' own records, and the series may have further members that aren't given here. A pair of members is compared in the methods that have both. The methods disagree on it if two put it in opposite orders, each by more than any stated margin, and it's otherwise too close to tell if one is within that margin. Signs are counted likewise. A percentage is null where the mean size is within the margin. Agreement between methods doesn't show that they're right.", "quantities": [{"quantity": "the threshold at 0 K of dissociative attachment, with the electron on what is lost, in eV", "methods_and_checks": ["A threshold is the least energy that an electron has to bring for the parts at rest, with no barrier or resonance calculated, and a negative one means that the step gives out energy. Single points in PySCF, in a triple-zeta basis with diffuse functions (quadruple zeta for CCSD(T)), on ωB97X-D3(BJ) structures, with a shared spin–orbit shift and, unless the value is vertical, zero-point energy. A member may never have been made. Each ion has the lowest form that any start reached. Other isomers weren't searched for, and may lie lower. Thresholds of attachment aren't checked against measurements."], "members": [{"member": "e⁻ + CFBr → CBr + F⁻", "ωB97M-V": 1.74, "PBE0-D3(BJ)": 1.72, "r²SCAN-D4": 1.71, "B2GP-PLYP-D3(BJ)": 1.53, "CCSD(T)": 1.59}, {"member": "e⁻ + CFClBr → CClBr + F⁻", "ωB97M-V": 0.86, "PBE0-D3(BJ)": 1.14, "r²SCAN-D4": 1.12, "B2GP-PLYP-D3(BJ)": 0.86, "CCSD(T)": 0.75}, {"member": "e⁻ + CFCl2Br → CCl2Br + F⁻", "ωB97M-V": 1.18, "PBE0-D3(BJ)": 1.08, "r²SCAN-D4": 1.05, "B2GP-PLYP-D3(BJ)": 1.01, "CCSD(T)": 1.13}], "agreement": {"margin": 0.05, "all methods": {"on_each_member's_sign": {"agree": 3, "disagree": 0}, "on_each_pair's_order": {"agree": 2, "disagree": 1}}, "PBE0-D3(BJ) against ωB97M-V": {"on_each_member's_sign": {"agree": 3, "disagree": 0}, "on_each_pair's_order": {"agree": 2, "disagree": 1}, "mean_difference": 0.0533, "mean_absolute_difference_as_percent_of_the_mean_size": 10.6, "mean_absolute_difference_in_changes_between_members_as_percent_of_their_mean_size": 43.2}, "r²SCAN-D4 against ωB97M-V": {"on_each_member's_sign": {"agree": 3, "disagree": 0}, "on_each_pair's_order": {"agree": 2, "disagree": 1}, "mean_difference": 0.0333, "mean_absolute_difference_as_percent_of_the_mean_size": 11.1, "mean_absolute_difference_in_changes_between_members_as_percent_of_their_mean_size": 44.3}, "B2GP-PLYP-D3(BJ) against ωB97M-V": {"on_each_member's_sign": {"agree": 3, "disagree": 0}, "on_each_pair's_order": {"agree": 3, "disagree": 0}, "mean_difference": -0.127, "mean_absolute_difference_as_percent_of_the_mean_size": 10.1, "mean_absolute_difference_in_changes_between_members_as_percent_of_their_mean_size": 23.9}, "CCSD(T) against ωB97M-V": {"on_each_member's_sign": {"agree": 3, "disagree": 0}, "on_each_pair's_order": {"agree": 3, "disagree": 0}, "mean_difference": -0.103, "mean_absolute_difference_as_percent_of_the_mean_size": 8.2, "mean_absolute_difference_in_changes_between_members_as_percent_of_their_mean_size": 11.4}}}, {"quantity": "the threshold at 0 K of dissociative ionisation, in eV", "methods_and_checks": ["A threshold is the least energy that an electron has to bring for the parts at rest, with no barrier or resonance calculated, and a negative one means that the step gives out energy. Single points in PySCF, in a triple-zeta basis with diffuse functions (quadruple zeta for CCSD(T)), on ωB97X-D3(BJ) structures, with a shared spin–orbit shift and, unless the value is vertical, zero-point energy. A member may never have been made. Each ion has the lowest form that any start reached. Other isomers weren't searched for, and may lie lower. The check that follows covers only the members that are marked as within it. On 16 measured thresholds of dissociative ionisation (of halomethanes, three hydrides and three carbonyls), ωB97M-V is off by a mean of 0.25 eV (2.1%), which passes the limit of 3% that was set beforehand, as do its trends."], "members": [{"member": "e⁻ + CFBr → CBr⁺ + F + 2 e⁻", "note": "It's within the check.", "ωB97M-V": 13.76, "PBE0-D3(BJ)": 13.86, "r²SCAN-D4": 13.93, "B2GP-PLYP-D3(BJ)": 13.6, "CCSD(T)": 13.57}, {"member": "e⁻ + CFClBr → CClBr⁺ + F + 2 e⁻", "ωB97M-V": 13.17, "PBE0-D3(BJ)": 13.14, "r²SCAN-D4": 13.13, "B2GP-PLYP-D3(BJ)": 13.04, "CCSD(T)": 13.12}, {"member": "e⁻ + CFCl2Br → CCl2Br⁺ + F + 2 e⁻", "note": "It's within the check.", "ωB97M-V": 12.43, "PBE0-D3(BJ)": 12.29, "r²SCAN-D4": 12.29, "B2GP-PLYP-D3(BJ)": 12.27, "CCSD(T)": 12.45}], "agreement": {"margin": 0.05, "all methods": {"on_each_member's_sign": {"agree": 3, "disagree": 0}, "on_each_pair's_order": {"agree": 3, "disagree": 0}}, "PBE0-D3(BJ) against ωB97M-V": {"on_each_member's_sign": {"agree": 3, "disagree": 0}, "on_each_pair's_order": {"agree": 3, "disagree": 0}, "mean_difference": -0.0233, "mean_absolute_difference_as_percent_of_the_mean_size": 0.7, "mean_absolute_difference_in_changes_between_members_as_percent_of_their_mean_size": 18.0}, "r²SCAN-D4 against ωB97M-V": {"on_each_member's_sign": {"agree": 3, "disagree": 0}, "on_each_pair's_order": {"agree": 3, "disagree": 0}, "mean_difference": -0.00333, "mean_absolute_difference_as_percent_of_the_mean_size": 0.9, "mean_absolute_difference_in_changes_between_members_as_percent_of_their_mean_size": 23.3}, "B2GP-PLYP-D3(BJ) against ωB97M-V": {"on_each_member's_sign": {"agree": 3, "disagree": 0}, "on_each_pair's_order": {"agree": 3, "disagree": 0}, "mean_difference": -0.15, "mean_absolute_difference_as_percent_of_the_mean_size": 1.1, "mean_absolute_difference_in_changes_between_members_as_percent_of_their_mean_size": 2.3}, "CCSD(T) against ωB97M-V": {"on_each_member's_sign": {"agree": 3, "disagree": 0}, "on_each_pair's_order": {"agree": 3, "disagree": 0}, "mean_difference": -0.0733, "mean_absolute_difference_as_percent_of_the_mean_size": 0.7, "mean_absolute_difference_in_changes_between_members_as_percent_of_their_mean_size": 15.8}}}, {"quantity": "the threshold at 0 K of dissociative attachment, with the electron on what remains, in eV", "methods_and_checks": ["A threshold is the least energy that an electron has to bring for the parts at rest, with no barrier or resonance calculated, and a negative one means that the step gives out energy. Single points in PySCF, in a triple-zeta basis with diffuse functions (quadruple zeta for CCSD(T)), on ωB97X-D3(BJ) structures, with a shared spin–orbit shift and, unless the value is vertical, zero-point energy. A member may never have been made. Each ion has the lowest form that any start reached. Other isomers weren't searched for, and may lie lower. Thresholds of attachment aren't checked against measurements."], "members": [{"member": "e⁻ + CFBr → CBr⁻ + F", "ωB97M-V": 3.62, "PBE0-D3(BJ)": 3.4, "r²SCAN-D4": 3.37, "B2GP-PLYP-D3(BJ)": 3.42, "CCSD(T)": 3.48}, {"member": "e⁻ + CFClBr → CClBr⁻ + F", "ωB97M-V": 2.48, "PBE0-D3(BJ)": 2.49, "r²SCAN-D4": 2.46, "B2GP-PLYP-D3(BJ)": 2.41, "CCSD(T)": 2.35}, {"member": "e⁻ + CFCl2Br → CCl2Br⁻ + F", "ωB97M-V": 2.42, "PBE0-D3(BJ)": 2.36, "r²SCAN-D4": 2.31, "B2GP-PLYP-D3(BJ)": 2.31, "CCSD(T)": 2.28}], "agreement": {"margin": 0.05, "all methods": {"on_each_member's_sign": {"agree": 3, "disagree": 0}, "on_each_pair's_order": {"agree": 3, "disagree": 0}}, "PBE0-D3(BJ) against ωB97M-V": {"on_each_member's_sign": {"agree": 3, "disagree": 0}, "on_each_pair's_order": {"agree": 3, "disagree": 0}, "mean_difference": -0.09, "mean_absolute_difference_as_percent_of_the_mean_size": 3.4, "mean_absolute_difference_in_changes_between_members_as_percent_of_their_mean_size": 19.2}, "r²SCAN-D4 against ωB97M-V": {"on_each_member's_sign": {"agree": 3, "disagree": 0}, "on_each_pair's_order": {"agree": 3, "disagree": 0}, "mean_difference": -0.127, "mean_absolute_difference_as_percent_of_the_mean_size": 4.5, "mean_absolute_difference_in_changes_between_members_as_percent_of_their_mean_size": 19.2}, "B2GP-PLYP-D3(BJ) against ωB97M-V": {"on_each_member's_sign": {"agree": 3, "disagree": 0}, "on_each_pair's_order": {"agree": 3, "disagree": 0}, "mean_difference": -0.127, "mean_absolute_difference_as_percent_of_the_mean_size": 4.5, "mean_absolute_difference_in_changes_between_members_as_percent_of_their_mean_size": 10.8}, "CCSD(T) against ωB97M-V": {"on_each_member's_sign": {"agree": 3, "disagree": 0}, "on_each_pair's_order": {"agree": 3, "disagree": 0}, "mean_difference": -0.137, "mean_absolute_difference_as_percent_of_the_mean_size": 4.8, "mean_absolute_difference_in_changes_between_members_as_percent_of_their_mean_size": 0.8}}}]}